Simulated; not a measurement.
{"formula": "HoFeO3", "space_group": "Pnma", "property": "phonon spectrum", "method": {"name": "harmonic phonons by finite displacements in r²SCAN+U", "program": "Our DFT code for the forces and phonopy 4.13 for the interpolation, with our own scripts for the force constants and sums", "known_error": "In our tests of r²SCAN on magnetic insulators, mostly with a U, the highest optical frequency at Γ, without any longitudinal shift, was typically 1% from the measured one and at worst 35% (17 crystals), and the entropy, which lacks the spins' part, up to 22% too low (4)."}, "notes": ["The force constants are from frozen waves at 8 distinct wavevectors, on a superlattice that is at least 10 Å across.", "The LO–TO splitting is from Born charges and ε∞ found by perturbation theory in our DFT code with PBEsol+U, on the crystal as relaxed in PBEsol+U, with a U of 3.5 eV on Fe, so the longitudinal modes and the highest frequency are less sure than the rest.", "The sums over the modes are given whether or not the crystal survives to each temperature, and leave out anharmonicity, thermal expansion and the spins' part.", "The sums also lack the part of the 4f electrons that are held in the core.", "An instability between the calculated wavevectors could be missed, as could a weak one to a uniform strain.", "The Debye temperature is that of a Debye spectrum with the same mean frequency, and can lie far from the usual one, which rests on the sound waves.", "The dispersion's lines are in the reciprocal axes of the conventional cell, and run from Γ up to the wave that doubles the primitive cell. A point with * is interpolated, which is least sure for the lowest branches, and can make a real mode imaginary. At ζ = 0 the longitudinal modes have their shift for that direction.", "Wavevectors q are in the reciprocal axes of the conventional cell.", "Our tests of these vibrations against measurement had no crystal with a partly filled 4f shell in the core.", "The remaining notes are on the crystal's structure and ground state.", "Ho is calculated as trivalent, with its 4f electrons held in the core, so their moment and levels are left out. Its PAW file is pslibrary's, regenerated with an added f projector that was set by agreement with VASP.", "In our tests on oxides, the gap in r²SCAN with a U missed measured ones by 0.5 eV on average, and was about as often too wide as too narrow.", "r²SCAN+U can choose the wrong magnetic order, or give one to a crystal that really has none."], "structure": {"cell": {"a": 5.587, "b": 7.601, "c": 5.25}, "sites": [["Ho", "4c", 0.0707, 0.25, 0.4795], ["Fe", "4a", 0, 0, 0], ["O", "4c", 0.4574, 0.25, 0.6166], ["O", "8d", 0.1948, 0.5597, 0.6917]], "relaxed_in": "r²SCAN+U (U = 2.5 eV on Fe)", "starting_structure": "a measured one from the Crystallography Open Database"}, "values": {"has_imaginary_modes": false, "highest_frequency_cm-1": 655, "optical_frequencies_at_gamma_cm-1": [78, 103, 110, 114, 115, 120, 134, 137, 154, 163, 163, 168, 177, 197, 204, 240, 241, 257, 258, 266, 271, 287, 300, 310, 313, 319, 322, 324, 337, 344, 348, 360, 361, 363, 365, 372, 418, 425, 428, 434, 436, 443, 475, 488, 499, 500, 505, 524, 530, 532, 532, 546, 552, 562, 607, 632, 654], "frequencies_at_zone_boundary_cm-1": {"q = (0, 1/2, 0)": [66, 66, 77, 77, 93, 93, 110, 110, 128, 128, 137, 137, 169, 169, 185, 185, 217, 217, 236, 236, 258, 258, 261, 261, 301, 301, 311, 311, 318, 318, 334, 334, 336, 336, 351, 351, 400, 400, 401, 401, 428, 428, 458, 458, 464, 464, 488, 488, 522, 522, 527, 527, 535, 535, 548, 548, 624, 624, 649, 649], "q = (1/2, 0, 1/2)": [69, 69, 75, 75, 99, 99, 104, 104, 112, 112, 165, 165, 166, 166, 190, 190, 202, 202, 256, 256, 256, 256, 256, 256, 259, 259, 301, 301, 334, 334, 335, 335, 340, 340, 392, 392, 401, 401, 416, 416, 432, 432, 433, 433, 436, 436, 480, 480, 523, 523, 534, 534, 539, 539, 572, 572, 619, 619, 633, 633], "q = (1/2, 1/2, 0)": [73, 73, 73, 73, 100, 100, 100, 100, 127, 127, 127, 127, 211, 211, 211, 211, 238, 238, 238, 238, 253, 253, 253, 253, 275, 275, 275, 275, 330, 330, 330, 330, 350, 350, 350, 350, 406, 406, 406, 406, 439, 439, 439, 439, 490, 490, 490, 490, 500, 500, 500, 500, 549, 549, 549, 549, 649, 649, 649, 649], "q = (1/2, 0, 0)": [80, 80, 81, 81, 99, 99, 110, 110, 124, 124, 133, 133, 162, 162, 227, 227, 230, 230, 233, 233, 244, 244, 257, 257, 279, 279, 295, 295, 324, 324, 330, 330, 350, 350, 370, 370, 377, 377, 419, 419, 440, 440, 455, 455, 464, 464, 476, 476, 516, 516, 526, 526, 543, 543, 557, 557, 642, 642, 642, 642], "q = (0, 0, 1/2)": [80, 80, 81, 81, 90, 90, 97, 97, 115, 115, 144, 144, 169, 169, 215, 215, 223, 223, 234, 234, 244, 244, 260, 260, 287, 287, 306, 306, 306, 306, 330, 330, 358, 358, 377, 377, 379, 379, 416, 416, 423, 423, 447, 447, 452, 452, 465, 465, 497, 497, 525, 525, 549, 549, 574, 574, 641, 641, 649, 649], "q = (0, 1/2, 1/2)": [83, 83, 85, 85, 97, 97, 100, 100, 107, 107, 121, 121, 209, 209, 212, 212, 230, 230, 235, 235, 244, 244, 246, 246, 282, 282, 307, 307, 307, 307, 319, 319, 354, 354, 371, 371, 401, 401, 415, 415, 419, 419, 432, 432, 461, 461, 484, 484, 498, 498, 500, 500, 544, 544, 580, 580, 648, 648, 652, 652], "q = (1/2, 1/2, 1/2)": [83, 83, 83, 83, 94, 94, 94, 94, 128, 128, 128, 128, 191, 191, 191, 191, 237, 237, 237, 237, 247, 247, 247, 247, 287, 287, 287, 287, 332, 332, 332, 332, 366, 366, 366, 366, 406, 406, 406, 406, 426, 426, 426, 426, 472, 472, 472, 472, 516, 516, 516, 516, 555, 555, 555, 555, 636, 636, 636, 636]}, "dispersion_cm-1": {"(ζ, 0, 0)": {"ζ = 0": [0, 0, 0, 78, 103, 110, 114, 115, 120, 134, 137, 154, 163, 163, 168, 177, 197, 204, 240, 257, 258, 262, 266, 271, 287, 300, 310, 313, 319, 324, 337, 344, 348, 360, 361, 363, 365, 372, 411, 418, 425, 428, 434, 436, 475, 488, 499, 500, 505, 510, 524, 530, 532, 546, 552, 562, 607, 630, 632, 654], "ζ = 1/4*": [46, 55, 81, 85, 97, 109, 111, 112, 115, 121, 134, 147, 159, 165, 195, 195, 197, 212, 244, 250, 257, 258, 273, 275, 280, 284, 292, 309, 312, 331, 335, 340, 347, 353, 366, 367, 371, 381, 396, 426, 432, 436, 442, 447, 462, 479, 488, 493, 501, 525, 526, 529, 534, 547, 552, 559, 619, 635, 638, 653], "ζ = 1/2": [80, 80, 81, 81, 99, 99, 110, 110, 124, 124, 133, 133, 162, 162, 227, 227, 230, 230, 233, 233, 244, 244, 257, 257, 279, 279, 295, 295, 324, 324, 330, 330, 350, 350, 370, 370, 377, 377, 419, 419, 440, 440, 455, 455, 464, 464, 476, 476, 516, 516, 526, 526, 543, 543, 557, 557, 642, 642, 642, 642]}, "(0, ζ, 0)": {"ζ = 0": [0, 0, 0, 78, 103, 110, 114, 115, 120, 134, 137, 163, 163, 168, 177, 184, 197, 204, 240, 241, 257, 258, 271, 287, 297, 300, 310, 318, 319, 322, 324, 337, 344, 348, 360, 361, 365, 372, 418, 425, 428, 434, 436, 443, 475, 476, 488, 499, 503, 505, 524, 532, 532, 546, 552, 562, 607, 617, 632, 654], "ζ = 1/4*": [36, 42, 61, 81, 98, 104, 106, 115, 125, 128, 135, 153, 167, 174, 174, 194, 196, 215, 235, 244, 252, 257, 267, 276, 299, 301, 305, 318, 319, 321, 332, 334, 339, 340, 356, 356, 379, 382, 414, 420, 429, 431, 437, 450, 475, 479, 481, 496, 508, 513, 528, 530, 531, 540, 551, 558, 616, 621, 639, 654], "ζ = 1/2": [66, 66, 77, 77, 93, 93, 110, 110, 128, 128, 137, 137, 169, 169, 185, 185, 217, 217, 236, 236, 258, 258, 261, 261, 301, 301, 311, 311, 318, 318, 334, 334, 336, 336, 351, 351, 400, 400, 401, 401, 428, 428, 458, 458, 464, 464, 488, 488, 522, 522, 527, 527, 535, 535, 548, 548, 624, 624, 649, 649]}, "(0, 0, ζ)": {"ζ = 0": [0, 0, 0, 78, 103, 110, 114, 116, 120, 134, 137, 154, 163, 163, 168, 192, 197, 204, 240, 241, 257, 266, 271, 276, 300, 310, 313, 319, 322, 324, 329, 337, 344, 348, 361, 363, 365, 372, 383, 425, 428, 434, 436, 443, 475, 488, 499, 500, 505, 516, 530, 532, 532, 536, 546, 552, 607, 629, 632, 654], "ζ = 1/4*": [48, 48, 87, 91, 92, 105, 109, 109, 110, 115, 126, 157, 158, 178, 184, 194, 212, 213, 231, 245, 247, 264, 275, 277, 286, 296, 303, 311, 314, 320, 331, 334, 339, 368, 368, 369, 371, 379, 388, 423, 430, 432, 436, 440, 458, 473, 478, 485, 491, 522, 526, 529, 536, 547, 553, 571, 627, 635, 637, 655], "ζ = 1/2": [80, 80, 81, 81, 90, 90, 97, 97, 115, 115, 144, 144, 169, 169, 215, 215, 223, 223, 234, 234, 244, 244, 260, 260, 287, 287, 306, 306, 306, 306, 330, 330, 358, 358, 377, 377, 379, 379, 416, 416, 423, 423, 447, 447, 452, 452, 465, 465, 497, 497, 525, 525, 549, 549, 574, 574, 641, 641, 649, 649]}}, "density_of_states": {"bin_width_cm-1": 40, "percent_of_modes": [0, 4, 11, 5, 5, 7, 10, 6, 9, 6, 8, 6, 7, 7, 2, 4, 3]}, "mean_frequency_cm-1": 332, "mean_frequency_by_element_cm-1": {"Ho": 131, "Fe": 262, "O": 422}, "debye_temperature_of_the_mean_frequency_K": 636, "widest_gap_cm-1": 27, "branch_groups": [{"branches": 56, "range_cm-1": [0, 580], "kinetic_energy_percent": {"O": 58, "Ho": 21, "Fe": 21}}, {"branches": 4, "range_cm-1": [607, 655], "kinetic_energy_percent": {"O": 95}}], "zero_point_energy_meV_per_atom": 61.7, "vibrational_free_energy_meV_per_atom": {"50 K": 61, "100 K": 60, "200 K": 50, "298 K": 33, "600 K": -56, "1000 K": -231}, "vibrational_entropy_J_per_K_mol_atoms": {"50 K": 1.4, "100 K": 5.0, "200 K": 13.2, "298 K": 20.3, "600 K": 35.6, "1000 K": 47.8}, "isochoric_heat_capacity_J_per_K_mol_atoms": {"50 K": 3.0, "100 K": 8.0, "200 K": 15.8, "298 K": 19.7, "600 K": 23.4, "1000 K": 24.4}, "isochoric_specific_heat_at_298_K_J_per_g_K": 0.367, "mean_on_site_force_constant_N_per_m": {"Ho": 226, "Fe": 258, "O": 184}, "rms_displacement_along_one_axis_at_298_K_Å": {"Ho": 0.067, "Fe": 0.062, "O": 0.075}, "rms_displacement_along_one_axis_at_0_K_Å": {"Ho": 0.031, "Fe": 0.037, "O": 0.054}, "rms_displacement_by_axis_at_298_K_Å": {"Ho": {"a": 0.061, "b": 0.072, "c": 0.068}, "Fe": {"a": 0.063, "b": 0.061, "c": 0.063}, "O": {"a": 0.072, "b": 0.078, "c": 0.074}}}, "ground_state": {"method": "r²SCAN+U", "program": "our DFT code", "energy_above_hull_meV_per_atom": 0, "magnetic_order_without_4f_moments": "antiferromagnetic"}, "notes_on_the_results": {"notes": ["The optical frequencies at Γ are without the shift of the longitudinal modes, which takes none above the highest.", "The zone's boundary is listed only where a wave doubles the cell. The softest mode there has 70% of its kinetic energy on Ho, 16% on Fe and 14% on O, and moves the atoms mostly along c. Ho moves furthest.", "The forces are those of its calculated antiferromagnetic order at 0 K."]}, "run_times": {"this_property": ["Our DFT code, r²SCAN+U single point, 81 runs (spin-polarised): from 21 s (20 atoms, 96 k-points) to 1.7 min (40 atoms, 48 k-points) on 16 vCPUs (AMD EPYC), summing to 77 min.", "Our DFT code, PBEsol+U single point (20 atoms, 54 k-points, spin-polarised): 25 s on 4 vCPUs (AMD EPYC).", "Our DFT code, PBEsol+U single point (20 atoms, 200 k-points, spin-polarised): 25 s on 16 vCPUs (AMD EPYC).", "Our DFT code, PBEsol+U relaxation (20 atoms, 54 k-points, spin-polarised, 6 steps): 48 s on 16 vCPUs (AMD EPYC).", "Our DFT code, PBEsol+U single point with band energies, 2 runs (20 atoms, 200 k-points, spin-polarised): 28 s (bands at 5 k-points) and 39 s (bands at 101 k-points) on 16 vCPUs (AMD EPYC).", "Our DFT code, PBEsol+U DFPT permittivity and Born charges with their ground state (20 atoms, 72 k-points, 288-point k-mesh for the field's response in a reduced basis, spin-polarised): 5.6 min on 16 vCPUs (AMD EPYC).", "phonopy, phonon spectrum and thermal properties from given force constants (20 atoms): 4 s on 4 vCPUs (AMD EPYC).", "phonopy, phonon density of states from given force constants (20 atoms): 3 s on 4 vCPUs (AMD EPYC).", "phonopy, phonon dispersion from given force constants (20 atoms): 2 s on 4 vCPUs (AMD EPYC).", "Together these used 23 vCPU-hours."]}}